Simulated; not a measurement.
{"formula": "CaYPd6", "space_group": "P-6m2", "property": "orbital make-up of the electronic states", "method": {"name": "r²SCAN, with Löwdin's projections of the states", "program": "our DFT code", "known_error": "In our tests on 61 crystals, our DFT code and VASP agreed within 0.05 eV on a centre and 1 point on a share nine times in ten, but another choice of orbitals often changes a share by 10 to 60% of itself, and typically moves a centre by 0.1 eV, or by 0.3 for an early metal's d and 0.7 for a metal's p."}, "notes": ["Our DFT code projects the states on free atoms' orbitals, made orthogonal by Löwdin's method, and our own script averages over energy, so counts and shares are approximate.", "A shell's centre is the mean energy of the middle 80% of its filled states, over all its element's atoms, and its marks are the means around their 10% and 90% points. Its count includes its share of the bonds, so a formally empty shell has one too.", "Energies are from the Fermi level, and states are counted down to −12 eV, or −17 for Y 4d. A shell may have gaps between its marks, so its centre is a mean and needn't be a level. Weight in a distant band can pull a mark far out, and the centre too.", "Densities of states are of both spins, and are converged to about 5%, except beside narrow peaks and in dips. Those at the Fermi level are averaged over about 0.1 eV, so beside a steep edge they take in its tail.", "The rest of the states lies in shells that aren't named, such as most elements' outer s, or in no orbital, as between the atoms. Most metals' empty p shells aren't projected on, so their neighbours' counts and shares take in part of that weight.", "The empty d shell of Ca is projected on for the shares, and not for the counts.", "The d shells of Ca and Y are wide enough to take in part of the neighbours' states, so their weight in the filled states and at the Fermi level can be too high."], "values": {"filled_shells": {"Y 4d": {"electrons_per_atom": 1.9, "centre_eV": -2.57, "lower_mark_eV": -4.1, "upper_mark_eV": -0.6}, "Pd 4d": {"electrons_per_atom": 9.5, "centre_eV": -2.31, "lower_mark_eV": -3.8, "upper_mark_eV": -0.8}}, "states_at_the_fermi_level_per_eV_per_atom": 0.45, "mean_states_per_eV_per_atom_in_ranges_from_the_fermi_level": {"−1.5 to 0 eV": 1.42, "−0.3 to 0 eV": 1.03, "0 to 0.3 eV": 0.29, "0 to 1.5 eV": 0.26}, "shares_at_the_fermi_level_percent": {"Pd 4d": 51, "Y 4d": 12, "Ca 3d": 5, "the rest": 33}, "states_at_the_fermi_level_per_eV_per_atom_of_its_element": {"Ca 3d": 0.18, "Y 4d": 0.42, "Pd 4d": 0.3}}, "structure": {"cell": {"a": 5.854, "c": 4.663}, "sites": [["Ca", "1a", 0, 0, 0], ["Y", "1d", "1/3", "2/3", 0.5], ["Pd", "3j", 0.5051, 0.4949, 0], ["Pd", "3k", 0.8278, 0.1722, 0.5]], "relaxed_in": "r²SCAN", "starting_structure": "a calculated one from the Alexandria database"}, "ground_state": {"method": "r²SCAN", "program": "our DFT code", "energy_above_hull_meV_per_atom": 54, "magnetic_order": "none"}, "notes_on_the_results": {"notes": ["Within 1.5 eV of the Fermi level the density of states, per eV and atom and averaged over about 0.1 eV, is highest (2.39) at −1.15 eV. Within 1.5 eV of the Fermi level it is lowest (0.19) at +0.85 eV."]}, "run_times": {"this_property": ["Our DFT code, r²SCAN single point with density of states, 2 runs (8 atoms, 392 k-points, 2,366-point k-mesh for the density of states): 72 s to 2.2 min each on 4 vCPUs (Intel Xeon).", "Of these, the runs added for the analysis of the shells (methods run: r²SCAN) used 8.7 vCPU-minutes.", "Of these, the runs added for the analysis of the Fermi level (methods run: r²SCAN) used 4.8 vCPU-minutes.", "A calculation may also rest on runs that weren't added for it."]}}